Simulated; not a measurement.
{"subject": "Segregation of Pd to the coincidence interface of Rh(111) with Al-terminated α-Al2O3(0001)", "series": ["Guests at the coincidence interface of Rh(111) with Al-terminated α-Al2O3(0001), in which the guest changes", "Pd at the interfaces of Rh (fcc), in which the other material or the faces that meet changes"], "method": "Plane-wave PAW r²SCAN, at a cutoff of 540 eV, with no spin–orbit coupling, zero-point energy or entropy. The periodic cell has 164 sites and one guest for every 0.75 nm² of the interface, 9.3 Å from its images. Its size is fixed, and its second interface, whose atoms are held, is 15.2 Å away across the Rh. The learned potential PET-MAD proposed forms at the interface from 19 starts. r²SCAN relaxed 4 of those forms, mostly the likeliest to be lowest. The perfect crystal, in a cell of 108 sites, was searched likewise. The starts had the guest both on sites and in holes, and an atom that it replaces goes to the perfect crystal. A guest beside a vacancy wasn't tried, and a large one may lie lower there. Nor was it tried on the sites of the Al2O3 or inside that, where it may lie lower. Relaxations ran to 0.015 eV/Å, looser than the program's default, on 6 k-points with a Gaussian smearing of 0.25 eV. Each energy is a single point on 33 k-points, at a smearing of 0.15 eV, with a search for lower electronic states, extrapolated to no smearing. In those the program solves a few k-points and interpolates to the rest, which isn't its default, and the search's trials take a coarser mesh. The other cells' meshes are about as dense. The other methods are such single points on r²SCAN's lowest structures, scaled to their own volume of Rh: PBEsol (510 eV, lengths × 0.9943) and RPBE (510 eV, lengths × 1.0142). Neighbours are an element's atoms up to 1.25 times as far as its nearest. A Bader charge is left out where the program warned that the basins are ill-defined. A segregation energy is a form's energy less that of the guest's lowest form in the perfect crystal, so a negative one means that the interface binds it. Whether the guest would dissolve or precipitate isn't tested.", "known_errors": "In our tests on 6 cases at interfaces, twice the area moved the lowest segregation energy by 0.04 eV on average (8% of the mean size, and at most 0.11 eV), and the change in the work of separation by 0.07 eV on average (8% of the mean size, and at most 0.18 eV). Harder searches on other potentials found a form over 0.05 eV lower, in the bulk or at the interface, in none of 20 random cases, and on the faces in 4 of 20. None of those tests had a compound wire or SiO2. ", "lab_check": "Too few measurements could be compared to pass or fail our segregation energies at interfaces. Against the only one, a loosely measured enthalpy at Al's interface with Al₂O₃, r²SCAN bound the guest too weakly, by 57% of the measured size.", "clean_interface": {"method": "r²SCAN", "surface_cells_of_wire_and_partner": [3, 1], "angle_between_their_shortest_lattice_vectors_deg": 30.0, "wire_strain_percent": 0, "partner_principal_strains_percent": [-2.2, -2.2], "wire_thickness_A": 15.2, "partner_thickness_A": 9.7, "wire_atoms_in_a_full_layer": 12, "wire_atoms_added_at_the_interface": 0, "wires_outer_layers": [{"atoms": 12, "spacing_from_the_partners_first_layer_A": 1.94}], "pairs_across_the_interface": {"Rh-Al": {"shortest_A": 2.54, "within_3.16_A": {"pairs_per_nm2": 16.0, "mean_A": 2.54}}, "Rh-O": {"shortest_A": 2.33, "within_2.5_A": {"pairs_per_nm2": 16.0, "mean_A": 2.33}}}, "work_of_separation_J_m2": 1.43, "work_of_parting_one_layer_within_the_wire_J_m2": 4.7, "found_by": "learned potentials' searches over translations and the number of the wire's atoms, with the lowest forms relaxed in r²SCAN. The orientation and termination were chosen, and the interface was kept sharp.", "works_between_the_materials": "They're of this form in a slab with the oxide's far face bare, since a second interface raises them."}, "doubts": ["Some of these results are doubtful; see the notes after them."], "in_the_perfect_crystal": [{"form": "in place of Rh", "r²SCAN": {"site_without_the_guest": {"neighbours": "12 Rh at a mean 2.69 Å", "Voronoi_volume_A3": 13.7}, "guest_to_neighbours_A": {"Rh": [2.71, 2.71, 2.71, 2.71, 2.71, 2.71, 2.71, 2.71, 2.71, 2.71, 2.71, 2.71]}, "guest_Voronoi_volume_A3": 14.0, "largest_move_of_the_host_A": 0.02, "guest_Bader_charge_e": -0.09, "guest_Hirshfeld_moment_muB": 0.0}, "PBEsol": {"guest_Hirshfeld_moment_muB": 0.0}, "RPBE": {"guest_Hirshfeld_moment_muB": 0.0}}], "at_the_interface": [{"form": "in place of Rh, 1.0 Å from the plane (the tightest site)", "such_places_per_nm2": 15.99, "r²SCAN": {"site_without_the_guest": {"neighbours": "1 O at a mean 2.33 Å, 1 Al at a mean 2.54 Å and 9 Rh at a mean 2.69 Å", "Voronoi_volume_A3": 13.5}, "guest_to_neighbours_A": {"O": [2.43], "Al": [2.51], "Rh": [2.64, 2.64, 2.66, 2.66, 2.7, 2.71, 2.72, 2.81, 2.81]}, "guest_Voronoi_volume_A3": 14.0, "largest_move_of_the_host_A": 0.09, "guest_Hirshfeld_moment_muB": 0.01, "segregation_energy_eV": -0.19}, "PBEsol": {"guest_Hirshfeld_moment_muB": 0.0}, "RPBE": {"guest_Hirshfeld_moment_muB": 0.0}}, {"form": "in place of Rh, 3.1 Å from the plane (the roomiest site)", "such_places_per_nm2": 5.33, "r²SCAN": {"site_without_the_guest": {"neighbours": "12 Rh at a mean 2.70 Å", "Voronoi_volume_A3": 13.8}, "guest_to_neighbours_A": {"Rh": [2.7, 2.7, 2.7, 2.7, 2.71, 2.71, 2.71, 2.71, 2.71, 2.74, 2.74, 2.74]}, "guest_Voronoi_volume_A3": 14.2, "largest_move_of_the_host_A": 0.04, "guest_Bader_charge_e": -0.06, "guest_Hirshfeld_moment_muB": 0.01, "segregation_energy_eV": 0.03}}, {"form": "in place of Rh, 3.1 Å from the plane", "such_places_per_nm2": 5.33, "r²SCAN": {"site_without_the_guest": {"neighbours": "12 Rh at a mean 2.68 Å", "Voronoi_volume_A3": 13.5}, "guest_to_neighbours_A": {"Rh": [2.68, 2.68, 2.68, 2.69, 2.69, 2.69, 2.7, 2.7, 2.7, 2.7, 2.7, 2.7]}, "guest_Voronoi_volume_A3": 13.8, "largest_move_of_the_host_A": 0.03, "guest_Bader_charge_e": -0.06, "guest_Hirshfeld_moment_muB": 0.01, "segregation_energy_eV": 0.07}}, {"form": "in place of Rh, 3.2 Å from the plane", "such_places_per_nm2": 5.33, "r²SCAN": {"site_without_the_guest": {"neighbours": "12 Rh at a mean 2.68 Å", "Voronoi_volume_A3": 13.5}, "guest_to_neighbours_A": {"Rh": [2.67, 2.67, 2.67, 2.7, 2.7, 2.7, 2.7, 2.7, 2.7, 2.7, 2.7, 2.7]}, "guest_Voronoi_volume_A3": 13.8, "largest_move_of_the_host_A": 0.03, "guest_Bader_charge_e": -0.06, "guest_Hirshfeld_moment_muB": 0.01, "segregation_energy_eV": 0.07}}], "lowest_form": {"segregation_energy_eV": {"r²SCAN": -0.19, "PBEsol": -0.2, "RPBE": -0.22}, "agreement": "The methods agree on the sign. In r²SCAN, PBEsol and RPBE the interface binds the guest. They span 0.03 eV, or 14% of the largest."}, "cohesion": {"method": "The cell is parted between its two materials by 13 Å of vacuum, with a dipole correction, and relaxed. The change in the work of separation is the guest's energy on the faces less that in its lowest form at the interface (Rice and Wang's measure), so a positive one strengthens it and a negative one embrittles it. This is ideal brittle parting, with no plasticity, and it matters only as far as the guest gathers there. r²SCAN relaxed 2 of the potential's forms on the faces. The two materials stay joined at the cell's second interface.", "lab_check": "This sort missed its lab check, of the sign of a guest's effect on adhesion. With the guest in the lowest form that counted on either face, r²SCAN (in some cases r²SCAN+rVV10) had the right sign in 12 of 13 cases where it lowers a measured adhesion, and in 6 of 11 where it raises one (3 of 11 before we found values on oxides' faces unsound, and stopped counting them). With the guest kept on the wire's face those were 9 of 13 and 9 of 11. Most of the measurements are loose, and a bare face can be far more reactive than a real one.", "doubts": ["Some of these results are doubtful; see the notes after them."], "with_the_guest_on_the_face_of_the_wire": {"form": "in place of Rh, in the outermost plane of the face of Rh", "r²SCAN": {"site_without_the_guest": {"neighbours": "9 Rh at a mean 2.68 Å"}, "guest_to_neighbours_A": {"Rh": [2.71, 2.71, 2.71, 2.71, 2.72, 2.72, 2.76, 2.76, 2.76]}, "largest_move_of_the_host_A": 0.03, "guest_Bader_charge_e": -0.13, "guest_Hirshfeld_moment_muB": 0.1, "change_in_work_function_eV": -0.01, "segregation_energy_eV": -0.46}, "PBEsol": {"guest_Hirshfeld_moment_muB": 0.0}, "RPBE": {"guest_Hirshfeld_moment_muB": 0.0}, "change_in_work_of_separation_eV_per_guest": {"r²SCAN": -0.27, "PBEsol": -0.24, "RPBE": -0.23}, "at_this_coverage": {"r²SCAN": {"J_m2": -0.06, "percent_of_the_clean_work": -4.0}}, "agreement": "The methods agree on the sign. In r²SCAN, PBEsol and RPBE it lowers the work of this parting, which may not be the easiest. They span 0.04 eV, or 15% of the largest."}, "with_the_guest_on_the_face_of_the_other_material": "No value is given. In this cell a guest there can trade electrons with the wire, through the second interface, which it couldn't once they were parted. ", "notes_on_the_results": {"doubts": ["In r²SCAN, on the faces, the cell without the guest is magnetic, which may be an artefact."]}}, "structure": {"about": "The lowest form at the interface, relaxed in r²SCAN, in Å, from the guest outwards. The interface is normal to z.", "cell": [[8.062, 4.655, 0.0], [-8.062, 4.655, 0.0], [0.0, 0.0, 24.9]], "atoms": "Pd 0.00 0.00 0.00; O 0.02 -0.06 2.42; Al -1.37 0.79 1.95; Rh -1.39 -2.24 -0.01; Rh 1.24 2.33 -0.01; Rh 1.24 -2.35 -0.01; Rh 2.66 0.10 -0.01; Rh 1.31 0.81 -2.22; Rh -0.04 -1.54 -2.23; Rh -1.39 0.80 -2.19; Rh -1.38 2.44 0.00; Rh -2.81 -0.02 0.00; O -1.35 -2.18 2.34; O 1.18 2.32 2.34; O 1.18 -2.33 2.34; O 2.67 0.14 2.34; Al 2.64 -1.52 1.94; O -1.35 2.47 2.33; Al 1.30 0.80 3.33; O -2.84 0.00 2.33; Rh 2.65 -1.52 -2.16; Rh -2.72 -1.52 -2.18; Rh -0.04 3.12 -2.20; Al -0.04 -1.52 3.59; Al -1.38 -3.85 1.95; Al 2.64 3.13 1.95; Al -2.73 -1.52 3.31; Rh 1.30 -3.85 -2.18; Rh -4.00 2.31 0.01; Rh 1.31 -0.75 -4.37; Rh 3.99 0.80 -2.20; Rh -1.38 -3.85 -2.16; Rh 0.03 4.64 0.00; Rh -1.38 -0.75 -4.37; Rh -0.04 1.58 -4.37; Rh 4.06 2.31 0.00; Rh -4.07 0.80 -2.19; Al -0.04 3.13 3.58; O 1.32 -0.65 4.52; O 0.05 1.54 4.52; O -1.48 -0.80 4.52; O -3.99 2.27 2.33; O 0.04 4.59 2.34; O 4.08 2.27 2.33; Al 1.30 -3.85 3.31; Rh 5.26 -0.01 0.00; Rh -0.04 -3.08 -4.37; Rh 2.65 1.58 -4.36; Rh -2.73 1.58 -4.36; O 2.57 1.54 4.50; Al 3.99 0.80 3.57; Rh -5.42 0.11 0.00; Al -4.07 0.80 3.57; O 0.04 -3.13 4.50; O -2.72 1.67 4.50; Al -1.38 0.80 5.44; O 5.22 0.00 2.33; O -5.38 0.14 2.33; Rh 2.65 -3.08 -4.36; Rh 5.33 -1.53 -2.18; Rh 3.99 -0.75 -4.36; Rh -2.72 -3.08 -4.36; Rh -4.07 -0.75 -4.36; Rh -5.41 -1.53 -2.16; O 2.56 -3.12 4.50; O -2.72 -2.98 4.50; O -3.99 -0.80 4.50; Al 1.31 0.80 5.92; O 4.08 -0.80 4.50; Al 2.65 -1.53 5.44; Al 5.33 -1.53 3.31; Rh -0.04 0.03 -6.56; Al -2.72 -1.52 5.92; O -0.14 0.06 6.71; Al -1.38 -3.85 5.44; Rh 1.31 -2.30 -6.56; Rh 2.65 0.03 -6.56; Rh -1.38 -2.30 -6.57; Rh 1.30 2.35 -6.57; Rh -2.73 0.03 -6.56; Rh -1.38 2.35 -6.56; Al 1.31 -3.85 5.92; O -1.36 2.25 6.71; O 1.39 -2.23 6.71; O -2.64 0.10 6.71; O 2.67 -0.08 6.71; O -1.36 -2.41 6.71; O 1.39 2.43 6.71; Al -5.41 -1.52 5.44; Al -0.04 -1.52 7.77; Rh 6.68 -0.75 -4.36; Rh 3.99 -2.30 -6.56; O 6.59 -0.79 4.50; Rh -0.04 -4.63 -6.56; Rh -4.07 -2.30 -6.56; Rh -6.75 -0.75 -4.36; O 3.89 -2.26 6.71; Al 5.34 -1.52 5.92; O 3.89 2.39 6.71; O -6.75 -0.65 4.50; Al -1.38 0.80 8.02; Al -0.04 3.13 7.76; Rh 5.34 0.03 -6.56; Rh -5.41 0.03 -6.56; Al 2.65 -1.52 8.02; O -5.39 -0.08 6.71; O 5.42 0.10 6.71; Al 3.99 0.80 7.76; Al -4.07 0.80 7.76; Rh 1.31 0.80 -8.75; Rh -0.04 -1.53 -8.77; Rh -1.38 0.80 -8.77; Al -1.38 -3.85 8.02; O -1.30 -0.75 8.88; O 1.27 -0.81 8.88; O -0.07 1.64 8.88; Rh 2.65 -1.52 -8.77; Rh -2.72 -1.52 -8.75; Rh -0.04 3.13 -8.77; O -0.07 -3.01 8.88; O 2.73 1.58 8.88; O -2.76 1.51 8.88; Al 1.31 0.80 9.48; Rh 1.31 -3.85 -8.75; Rh 3.99 0.80 -8.77; Rh -1.38 -3.85 -8.77; Rh -4.07 0.80 -8.77; O 3.96 -0.68 8.88; O 1.27 3.84 8.88; O 2.73 -3.08 8.88; Al -5.41 -1.52 8.02; O -4.10 -0.68 8.88; Al -2.72 -1.52 9.48; Al 1.31 -3.85 9.48; Rh 5.34 -1.52 -8.75; O 7.92 0.06 6.71; Rh -5.41 -1.53 -8.77; O 5.30 1.51 8.88; Al 5.34 -1.52 9.48; Rh 1.31 -0.74 -10.94; Rh -0.03 1.57 -10.94; Rh -1.39 -0.75 -10.94; O 6.76 -0.75 8.88; Rh 2.64 1.57 -10.94; Rh -0.03 -3.09 -10.94; Rh -2.73 1.59 -10.94; Rh 2.64 -3.08 -10.94; Rh 4.00 -0.76 -10.94; Rh -2.72 -3.06 -10.94; Rh -4.06 -0.76 -10.94; Rh -0.05 0.02 11.80; Rh 1.31 -2.29 11.80; Rh 2.66 0.02 11.80; Rh -1.37 -2.30 11.80; Rh 1.31 2.37 11.80; Rh -1.37 2.35 11.80; Rh -2.73 0.04 11.80; Rh 3.99 -2.31 11.80; Rh 3.99 2.35 11.80; Rh 6.67 -0.75 -10.94; Rh -6.76 -0.74 -10.94; Rh 5.34 0.04 11.80; Rh -5.40 0.02 11.80; Rh 8.02 0.02 11.80"}, "notes_on_the_results": {"doubts": ["In r²SCAN, at the interface, the cell without the guest is magnetic, which may be an artefact."]}, "run_times": ["relaxations with the learned potential PET-MAD, which propose the guest's sites, 3 runs (108 to 164 atoms): 128 to 224 s each on 16 vCPUs (AMD EPYC).", "r²SCAN relaxation, 9 runs (108 to 164 atoms): 141 to 947 s each on 8 vCPUs (AMD EPYC, AMD EPYC 9755, Intel Xeon).", "r²SCAN single point, with a search for lower electronic states, in the DFT code, 8 runs (108 to 164 atoms): 40 to 174 s each on one H100.", "r²SCAN single point, with a search for lower electronic states, in the DFT code (108 atoms): 1,197 s on 16 vCPUs (Intel Xeon).", "PBEsol stresses of the perfect crystal, for its lattice, in the DFT code (1 atoms): 6 s on 16 vCPUs (AMD EPYC).", "PBEsol single point, with a search for lower electronic states, in the DFT code (108 atoms): 238 s on 16 vCPUs (AMD EPYC).", "PBEsol single point, with a search for lower electronic states, in the DFT code, 2 runs (108 to 164 atoms): 31 to 33 s each on one H200.", "RPBE stresses of the perfect crystal, for its lattice, in the DFT code (1 atoms): 5 s on 16 vCPUs (AMD EPYC).", "RPBE single point, with a search for lower electronic states, in the DFT code (108 atoms): 446 s on 16 vCPUs (Intel Xeon).", "RPBE single point, with a search for lower electronic states, in the DFT code, 5 runs (108 to 164 atoms): 22 to 61 s each on one H100.", "PBEsol single point, with a search for lower electronic states, in the DFT code, 3 runs (164 atoms): 34 to 54 s each on one H100.", "r²SCAN relaxation (164 atoms): 21 s on one H200.", "r²SCAN relaxation, 2 runs (164 atoms): 485 to 620 s each on 16 vCPUs (Intel Xeon).", "r²SCAN relaxation (164 atoms): 21 s on one H100."]}